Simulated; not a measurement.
{"formula": "InAs", "space_group": "F-43m", "property": "sound speeds, the Debye temperature, and rough estimates of the thermal conductivity", "method": {"name": "Christoffel's equation for sound, starting from the crystal as relaxed in r²SCAN", "program": "dft", "run_in": "r²SCAN", "by_quantity": ["Debye temperature, longitudinal speed of sound, transverse speed of sound: r²SCAN, from the elastic constants"], "in_general": "The elastic constants, from strained cells in the ground state's own method, give the speeds and the Debye temperature. Cahill's model gives the conductivity of a glass, and Slack's formula a rough one for the crystal, with no scattering calculated and the anharmonicity guessed from Poisson's ratio. In our test on 51 measured crystals, with r²SCAN's elastic constants, Slack's was typically off by a factor of 2.6, either way. The ground state's own program gives the stresses. Our own scripts fit the elastic constants to them, and apply the published formulas."}, "values": {"longitudinal_sound_speed_of_a_polycrystal_in_km/s": 4.16, "shear_sound_speed_of_a_polycrystal_in_km/s": 2.28, "Debye_mean_of_the_sound_speeds_in_km/s": 2.52, "highest_sound_speed_in_any_direction_in_km/s": 4.43, "lowest_sound_speed_in_any_direction_in_km/s": 1.84, "acoustic_impedance_of_a_polycrystal_in_MRayl": 23.0, "Debye_temperature_from_the_elastic_constants_in_K": 246, "least_lattice_thermal_conductivity_at_300_K_by_Cahill's_model_in_W/(m_K)": 0.5, "lattice_thermal_conductivity_at_300_K_by_Slack's_formula_in_W/(m_K)": null}, "structure": {"cell": {"a": 6.109}, "sites": [["In", "4a", 0, 0, 0], ["As", "4c", 0.25, 0.25, 0.25]], "relaxed_in": "r²SCAN", "starting_structure": "a measured one from the Crystallography Open Database"}, "notes_on_the_results": {"notes": ["Sound, from the elastic constants by the DFT code's r²SCAN: in a polycrystal 4.16 km/s lengthwise and 2.28 in shear, from a bulk modulus of 57.4 GPa, a shear modulus of 28.8 GPa and a density of 5.53 g/cm³. Its acoustic impedance is 23.0 MRayl.", "The three waves' speeds in km/s are 3.86, 2.64 and 2.64 along a. Over all directions they range from 1.84 to 4.43.", "Debye temperature: 246 K, from a mean speed of 2.52 km/s, which is over the single crystal's directions and weights the slowest waves most.", "Cahill's model gives 0.50 W/(m K) at 300 K for the conductivity that its lattice would have as a glass, which is roughly the least that it could have.", "In r²SCAN it is a metal, whose electrons carry and scatter heat, so Slack's estimate is left out."]}, "run_times": {"this_calculation": ["r²SCAN relaxation in a fixed cell for the elastic constants, 2 runs (2 atoms, 19×19×19 k-mesh, 3 steps): 36 to 83 s each on 16 vCPUs (Intel Xeon)."]}}